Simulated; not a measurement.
{"formula": "MgGeO3", "space_group": "Cmcm", "property": "point defect", "of": {"defect": "Li on Mg's site"}, "method": {"name": "HSE06 supercell at one k-point, with the atoms held where r²SCAN left them after a search in PBEsol, and corrected for its size", "program": "VASP 6.6.1, with our DFT code for the band gap and the permittivities, and pydefect 0.10.1 for the correction", "known_error": "Only two deep acceptors' levels were checked, which were 0.06 and 0.13 eV deeper than measured; it binds localised holes less deeply than our study in r²SCAN, by up to 2 eV in the widest gaps."}, "notes": ["Charges from +1 to −1 were calculated, in a supercell of 120 atoms whose images lie 10.9 Å apart. There, at one mean-value k-point, away from Γ, VASP relaxed nine defect structures with PBEsol, and then, with r²SCAN, the best at each charge that the defect held. A relaxation stops, often at its first step in the second functional, once it is predicted to gain under 4 meV more in the first or 8 meV in the second, and that gain is counted. One that runs out of steps may have up to 50 meV left. The size correction (after Kumagai and Oba) uses a static permittivity of 11 to 36 by axis.", "This Li has no valence electron left to give once the defect's charge is −1, so at +1 the further holes are on the host's atoms. Only the nearest neighbours are listed, so longer bonds may be left out.", "The remaining notes are on the crystal's structure and ground state.", "The gap in r²SCAN is typically 20 to 30% too narrow, by our tests."], "caution": "Some of these results are doubtful; see the notes after them.", "structure": {"cell": {"a": 2.809, "b": 9.342, "c": 6.931}, "sites": [["Mg", "4c", 0, 0.26, 0.25], ["Ge", "4a", 0, 0, 0], ["O", "4c", 0, 0.9169, 0.25], ["O", "8f", 0, 0.3691, 0.5599]], "relaxed_in": "r²SCAN", "starting_structure": "a calculated one from the Materials Project"}, "values": {"host_band_gap_eV": 4.73, "stable_charges": [1, 0, -1], "further_charges_may_be_stable": true, "transition_levels": [{"charges": "+1/0", "above_valence_band_eV": 0.07, "below_conduction_band_eV": 4.66}, {"charges": "0/-1", "above_valence_band_eV": 0.84, "below_conduction_band_eV": 3.89}]}, "ground_state": {"method": "r²SCAN", "program": "our DFT code", "energy_above_hull_meV_per_atom": 140, "magnetic_order": "none"}, "notes_on_the_results": {"notes": ["VASP then ran HSE06 on three of the defect's structures and on the perfect cell, with the atoms held. Those are the states that were stable in r²SCAN or might become so, and the hybrid hasn't tested any other charge. The valence-band top is the perfect cell's highest level, moved by r²SCAN's step from its k-point to the true top, and the gap of 4.7 eV is HSE06's by our DFT code.", "As the Fermi level rises through the gap, the defect's charge goes from +1 to 0, then −1. (+1/0) lies 0.07 eV above the valence-band top and 4.66 eV below the conduction-band bottom. (0/−1) lies 0.84 eV above the valence-band top and 3.89 eV below the conduction-band bottom.", "Counting from the valence-band top, the study from r²SCAN's energies, in the same gap, has (0/−1) at 1.34 eV. That study's energy at a charge of 0 isn't plain r²SCAN's, whose self-interaction tends to spread a carrier. The trapped hole's energy is taken from its orbital, as calculated in the same structure without that carrier.", "At a charge of −1, it has 8 O at 1.94 to 2.42 Å, where Mg had 8 O at 2.03 to 2.38 Å. At a charge of 0, with one unpaired electron and 86% of the atoms' spin on two O, it has 5 O at 1.98 to 2.18 Å, where Mg had 8 O at 2.03 to 2.38 Å (of which 3 O are now 2.58 to 2.83 Å away), and lies 0.4 Å off the site. At a charge of +1, it has 6 O at 1.99 to 2.15 Å, where Mg had 8 O at 2.03 to 2.38 Å (of which 2 O are now 2.72 to 2.80 Å away), and lies 0.3 Å off the site, and two O have formed a bond of 1.53 Å.", "At a charge of +1, HSE06 leaves a force of 1.0 eV/Å, net of any in the perfect cell, on an atom, so that state might gain up to some tenths of an eV by relaxing. With self-interaction taken out, the study in r²SCAN traps a hole 1.34 eV from the valence-band top, at a charge of 0. Methods can differ by half an eV or more on such a carrier, even on one structure.", "No starting structure put a second hole into the first one's distortion, so a state with two may lie lower than any here, which would deepen its level or add one.", "The level (+1/0) lies so near the valence-band top that the charge +1 may not be stable. In the study in r²SCAN, the last hole at a charge of +1 is bound hardly more deeply, if at all, than one that traps itself in the perfect crystal, which gains 0.98 eV with its self-interaction avoided. So it may belong or pass to the host, and that charge may not be stable. HSE06 often makes so wide a gap too narrow, by a few tenths of an eV or, in the widest, by over 2 eV, so levels may lie further from one edge or both than is given, and one just inside the true gap may be missed.", "The remaining notes are on the crystal's structure and ground state.", "The crystal lies 140 meV per atom above another structure of this formula, a measured one (COD 9000963) in space group C2/c."]}, "run_times": {"this_property": ["Our DFT code, r²SCAN single point (10 atoms, 120 k-points): 8 s on 4 vCPUs (AMD EPYC).", "Our DFT code, HSE06 single point with band energies (10 atoms, 81 k-points, bands at 4 k-points): 24 s on 16 vCPUs (AMD EPYC).", "Our DFT code, r²SCAN single point with band energies (10 atoms, 300 k-points, bands at 4 k-points): 18 s on 4 vCPUs (AMD EPYC).", "Our DFT code, r²SCAN DFPT Γ-point phonons, permittivity and Born charges with their ground state (10 atoms, 120 k-points, further k-points of its own for the field's response): 12 s on 16 vCPUs (AMD EPYC).", "pydefect, finite-size charge corrections, 18 runs: 2 to 3 s each on 4 vCPUs (AMD EPYC), summing to 46 s.", "Its runs, timed or not, include those on the perfect crystal, and the semilocal search for the defect's structures."]}}